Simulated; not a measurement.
{"formula": "NiSn2", "space_group": "P-1", "property": "orbital make-up of the electronic states", "method": {"name": "r²SCAN, with Löwdin's projections of the states", "program": "our DFT code", "known_error": "In our tests on 61 crystals, our DFT code and VASP agreed within 0.05 eV on a centre and 1 point on a share nine times in ten, but another choice of orbitals often changes a share by 10 to 60% of itself, and typically moves a centre by 0.1 eV, or by 0.3 for an early metal's d and 0.7 for a metal's p."}, "notes": ["Our DFT code projects the states on free atoms' orbitals, made orthogonal by Löwdin's method, and our own script averages over energy, so counts and shares are approximate.", "A shell's centre is the mean energy of the middle 80% of its filled states, over all its element's atoms, and its marks are the means around their 10% and 90% points. Its count includes its share of the bonds, so a formally empty shell has one too.", "Energies are from the Fermi level, and states are counted down to −12 eV, or −17 for Sn 5s and Sn 5p. A shell may have gaps between its marks, so its centre is a mean and needn't be a level. Weight in a distant band can pull a mark far out, and the centre too.", "Densities of states are of both spins, and are converged to about 5%, except beside narrow peaks and in dips. Those at the Fermi level are averaged over about 0.1 eV, so beside a steep edge they take in its tail.", "The rest of the states lies in shells that aren't named, such as most elements' outer s, or in no orbital, as between the atoms. Most metals' empty p shells aren't projected on, so their neighbours' counts and shares take in part of that weight.", "These states are calculated without spin–orbit coupling, which would split Sn 5p.", "The remaining notes are on the crystal's structure and ground state.", "The crystal's structure is within 0.1 Å of space group C2/m.", "r²SCAN puts grey tin, the reference for Sn, about 0.1 eV per atom too far below white tin, the metal (against the real difference in Mehl et al., arXiv:2010.07168). So a metal's formation energy can be about 0.1 eV too high for each Sn atom, as our fit to measured intermetallics also finds, with a wide scatter. That changes its energy above the hull only where elemental Sn is a competing phase."], "values": {"filled_shells": {"Ni 3d": {"electrons_per_atom": 8.9, "centre_eV": -2.09, "lower_mark_eV": -3.5, "upper_mark_eV": -1.0}, "Sn 5s": {"electrons_per_atom": 1.6, "centre_eV": -7.16, "lower_mark_eV": -10.3, "upper_mark_eV": -2.2}, "Sn 5p": {"electrons_per_atom": 2.5, "centre_eV": -3.55, "lower_mark_eV": -8.4, "upper_mark_eV": -0.8}}, "states_at_the_fermi_level_per_eV_per_atom": 0.48, "mean_states_per_eV_per_atom_in_ranges_from_the_fermi_level": {"−1.5 to 0 eV": 0.75, "−0.3 to 0 eV": 0.5, "0 to 0.3 eV": 0.45, "0 to 1.5 eV": 0.41}, "shares_at_the_fermi_level_percent": {"Sn 5p": 51, "Ni 3d": 32, "Sn 5s": 13, "the rest": 5}, "states_at_the_fermi_level_per_eV_per_atom_of_its_element": {"Ni 3d": 0.46, "Sn 5s": 0.092, "Sn 5p": 0.36}}, "structure": {"cell": {"a": 4.08, "b": 5.018, "c": 6.477, "alpha": 76.27, "beta": 71.83, "gamma": 89.89}, "sites": [["Ni", "2i", 0.2163, 0.3377, 0.0693], ["Sn", "2i", 0.1662, 0.8122, 0.1691], ["Sn", "2i", 0.4202, 0.6969, 0.6541]], "relaxed_in": "r²SCAN", "starting_structure": "a calculated one from the Alexandria database"}, "ground_state": {"method": "r²SCAN", "program": "our DFT code", "energy_above_hull_meV_per_atom": 89, "magnetic_order": "none"}, "notes_on_the_results": {"notes": ["Within 1.5 eV of the Fermi level the density of states, per eV and atom and averaged over about 0.1 eV, is highest (1.72) at the lower end of that range. Within 1.5 eV of the Fermi level it is lowest (0.37) at +0.80 eV.", "The remaining notes are on the crystal's structure and ground state.", "Another structure of this formula, one built by analogy with a form of PtSn₂, in space group Fm-3m, lies 78 meV per atom below the crystal."]}, "run_times": {"this_property": ["Our DFT code, r²SCAN single point with density of states (6 atoms, 378 k-points, 2,618-point k-mesh for the density of states): 34 s on 16 vCPUs (AMD EPYC)."]}}